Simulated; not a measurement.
{"what": "The least recoil energy that knocks InF off a surface, as in sputtering and in the ion step of plasma atomic layer etching", "surface": "a rearranged form of amorphous InGaZnO₄ with OH, then modified (OH replaced by F: 6 in the cell, or 5.2 per nm²)", "kick": "It's given to the group InF, led by its In, with ligands that it shared with its neighbours, along the outward normal. All its atoms get the same velocity, whereas a real collision usually hits one. Of a recoil of the In alone, only 86% would be the motion of the group as a whole, so its threshold could be quite different.", "series": "Other records change the material, its ending, the modifier, its coverage, the kicked atoms or the angle.", "method": "Born–Oppenheimer molecular dynamics in plane-wave PAW DFT, with r²SCAN in VASP, a cutoff of 400 eV and no dipole correction. It has Γ alone, Gaussian smearing of 0.08 eV, whose free energy it follows, and the PAW files F, Ga_d, H, In_d, O and Zn.", "search": "The kicked atoms are given one common velocity, and the rest start still, at 0 K. Velocity Verlet moves them on VASP's forces, with no thermostat and a time step that keeps each move under about 0.1 Å. As bonds stretch, the electrons are solved again from spin-polarised starts, and a lower state is taken. A trial near the threshold then goes back to about where that state became the lower. The energy that it still gains is added to the outward motion of the kicked atoms and their ligands. A trial ends once the leading atom has turned back, or has come clear, with whatever it carries, by 2.5 Å more than the covalent radii's sum and at least 4 Å, or by 0.8 Å less once it's over the whole slab and pulled by under 0.2 eV/Å. One that does neither in 1.6 ps or 700 steps, or that nears the slab's next image, counts as not leaving. One that is clear counts as leaving if it has energy to spare. That is its kinetic energy along the normal, less the binding that remains and the numerical drift of the total energy, of which a hot molecule, or one with atoms that weren't kicked, is charged only its rise's share. The binding comes from the slab and the fragment calculated apart, each neutral and as it stands. Kicks are tried until one that takes it off and one that doesn't lie within 6%. That assumes that a stronger kick never does less, which can fail where the atom runs into others or can take them with it. Where that seemed likely, a weaker kick was tried too.", "limits": "This is one site and one direction, and counts only the first flight. What leaves is taken to be neutral, and the electrons stay in their lowest state that was found. Their total spin is free to change, which a real flight may be too quick for, and would then cost more. There are no vibrations, which would spread the threshold, and no spin–orbit coupling, which would lower it for a heavy open-shell atom. It isn't the ion energy at which sputtering begins, since an ion passes on only part of its energy, and that has to be turned outwards.", "check_against_measurements": "Three thresholds in r²SCAN were checked against electron-beam damage. A threshold's largest part is the energy to free an atom, which was checked by 24 elements' cohesive energies, without zero-point or spin–orbit terms. In r²SCAN those are a mean of 0.36 eV (6%) off, and the differences between elements 0.51 eV (25%), of which 94% have the right sign. The three thresholds meet the marks that were set beforehand, and those differences miss theirs, of 20%. Neither check has a surface of this sort, so it's unchecked.", "slab": "Ga₁₂In₁₂Zn₁₂F₆H₈O₄₉, over 116 Å². The slab was cut from a glass that the learned potential PET-MAD-S 1.6 quenched from the melt, and that r²SCAN+rVV10 relaxed to zero stress. Its lower part is held, and carries three split water molecules. That potential placed the water, and annealed the slab, and r²SCAN+rVV10 then chose among several forms. This is one patch of 1.2 nm² of one glass, whose sites differ from each other and from other patches'. All that, and any count in its name, describes the surface as it was first made. A further search with nothing added, on learned potentials and then in DFT, found a rearranged form, which is the start here. Its energy against the first, in eV a cell, is -0.44 in r²SCAN+rVV10, -0.20 in RPBE and -0.43 in rev-vdW-DF2. Back bonds broken: 3 Ga–O, 2 In–O and 1 Zn–O. New ones: 2 In–O, 1 Ga–O and 1 Zn–O. A real surface needn't have this form. The modified layer is the lowest, in r²SCAN+rVV10 in our DFT code, of those that learned potentials proposed after 6,909 trial structures. A plasma leaves a layer that is less ordered, and often thicker. Its lattice is r²SCAN+rVV10's, from our DFT code. Its free atoms were relaxed in r²SCAN in VASP, to a largest force of 0.03 eV/Å.", "threshold_in_r²SCAN": {"eV": 9.06, "between_eV": [8.813, 9.298], "found": "as the middle of those two kicks, to within 2.7%", "the_In_leaves_just_above_it_as": "InF₃"}, "the_kicked_atoms": {"about": "In r²SCAN, before the kick. Bonds are judged by distance, up to 1.25 times the covalent radii's sum, but none is counted between a compound's cations, and only one for an H on a non-metal. Bader's charges scatter by about 0.1 e between like atoms.", "kicked_mass_Da": 133.8, "depth_of_the_In_under_the_highest_atom_Å": 1.52, "bonds_to_the_rest_Å": {"In–O": [2.15, 2.21, 2.23], "In–F": [2.14, 2.17], "F–Zn": [2.15]}, "bonds_within_the_group_Å": {"In–F": [2.06]}, "in_the_way": "Going straight, a kicked In would pass 1.80 Å from F 95. They're 2.14 Å apart at rest, and their covalent radii sum to 1.99. That atom is carried off too.", "Bader_charges_e": {"the_kicked_In": 2.04, "the_whole_group": 1.3, "mean_of_the_atoms_that_hold_it": {"F": -0.74, "O": -1.27, "Zn": 1.37}}, "the_slab's_gap_on_these_k_points_eV": 1.93}, "frozen_removal_energy": {"about": "The energy to take the kicked atoms far away with every atom frozen, theirs and the slab's, as single points on the r²SCAN structure. The slab and the free atoms are each neutral, and each the lowest that a few starting spins led to. The other methods start from r²SCAN's electronic states, and only rVV10 has long-range dispersion. Nothing relaxes, so it's more than a desorption energy.", "eV": {"r²SCAN": 8.74, "r²SCAN+rVV10": 9.08, "PBEsol": 8.24, "RPBE": 6.44, "HSE06": 8.87}, "the_methods": "agree that it costs energy", "spread_eV": 2.64, "spread_%_of_r²SCAN's": 30.2, "moments_in_r²SCAN_μB": {"free InF": 0, "the slab that is left": 2.0}}, "trials_in_r²SCAN": [{"kick_eV": 8.813, "outcome": "the In turned back", "after_fs": 777, "steps_calculated": 518, "highest_rise_of_the_group's_centre_Å": 3.59, "drift_of_the_total_energy_%_of_the_kick": 7.9}, {"kick_eV": 9.298, "outcome": "InF₃ leaves", "after_fs": 411, "steps_calculated": 274, "highest_rise_of_the_group's_centre_Å": 4.35, "binding_that_remains_eV": 0.04, "spare_eV": 0.14, "drift_of_the_total_energy_%_of_the_kick": 3.8}, {"kick_eV": 9.809, "outcome": "InF₃ leaves", "after_fs": 324, "steps_calculated": 216, "highest_rise_of_the_group's_centre_Å": 4.53, "kinetic_energy_along_the_normal_eV": 0.56, "binding_that_remains_eV": 0.07, "spare_eV": 0.43, "drift_of_the_total_energy_%_of_the_kick": 2.9}, {"kick_eV": 10.82, "outcome": "InF₃ leaves", "after_fs": 193, "steps_calculated": 129, "highest_rise_of_the_group's_centre_Å": 4.0, "kinetic_energy_along_the_normal_eV": 1.36, "binding_that_remains_eV": 0.1, "spare_eV": 1.18, "drift_of_the_total_energy_%_of_the_kick": 2.1}, {"kick_eV": 12.53, "outcome": "InF₃ leaves", "after_fs": 160, "steps_calculated": 107, "highest_rise_of_the_group's_centre_Å": 4.16, "kinetic_energy_along_the_normal_eV": 2.78, "binding_that_remains_eV": 0.11, "spare_eV": 2.57, "drift_of_the_total_energy_%_of_the_kick": 1.8}], "the_slowest_flight_that_left": {"about": "In r²SCAN, after the kick of 9.298 eV. The rise, the kinetic energy and the pull are along the normal, for the centre of mass of the kicked atoms with any ligands that hung on them, less any that have broken away. Their moment is that within the PAW spheres, which hold only part of it.", "columns": ["fs", "rise_Å", "kinetic_energy_eV", "the_cell's_potential_energy_eV", "pull_back_eV_per_Å", "moment_μB"], "rows": [[14.8, 0.53, 8.06, 1.08, 3.71, 0.0], [29.8, 1.01, 6.33, 2.16, 3.3, 0.0], [47.8, 1.52, 4.74, 3.41, 3.13, 0.0], [68.8, 2.02, 3.14, 4.35, 3.21, 0.0], [95.8, 2.52, 1.77, 5.49, 2.68, 0.0], [137.8, 3.0, 0.42, 6.87, 1.57, 0.0], [235.3, 3.5, 0.12, 6.74, 0.0], [329.8, 4.0, 0.22, 7.0, 2.01, 0.0]], "hardest_pull_eV_per_Å": 3.78, "at_a_rise_of_Å": 0.58, "as_InF₃_comes_clear": {"angle_from_the_normal_deg": 22, "kinetic_energy_of_its_sideways_motion_eV": 0.04, "kinetic_energy_of_its_rotation_and_vibration_eV": 0.61, "kinetic_energy_of_the_slab_eV": 1.71, "largest_move_of_an_atom_of_the_slab_Å": 1.29}}, "tests_of_the_method": {"The frozen removal energy in r²SCAN on a shifted 2×2 mesh": {"eV": 8.77, "difference_eV": 0.03, "difference_%": 0.3}}, "structure": {"about": "In Å, with atoms counted from 0.", "cell": [[10.829, 0.0, 0.0], [0.318, 10.751, 0.0], [0.0, 0.0, 25.3]], "symbols": ["O", "O", "Zn", "Zn", "O", "In", "In", "O", "O", "O", "Zn", "O", "O", "In", "Ga", "Ga", "O", "O", "O", "O", "O", "Zn", "O", "In", "In", "O", "O", "O", "O", "In", "O", "In", "Zn", "O", "Ga", "Zn", "In", "O", "Zn", "O", "O", "H", "H", "O", "H", "H", "O", "H", "H", "In", "O", "O", "O", "O", "Ga", "O", "O", "Zn", "O", "O", "Ga", "O", "O", "O", "Ga", "Ga", "In", "Zn", "Zn", "In", "In", "Ga", "O", "O", "O", "Ga", "O", "O", "Zn", "Zn", "O", "O", "O", "O", "Ga", "Ga", "Ga", "O", "O", "F", "F", "O", "O", "H", "F", "F", "F", "F", "H"], "positions": [[8.868, 9.608, 3.05], [4.489, 2.702, 5.114], [3.717, 7.121, 3.902], [6.086, 3.032, 4.03], [6.423, 4.947, 3.963], [3.377, 4.463, 5.578], [2.622, 1.39, 5.402], [1.716, 3.176, 5.243], [3.888, 10.652, 4.162], [0.259, 7.92, 5.051], [0.766, 6.134, 4.088], [2.601, 5.678, 4.016], [10.501, 5.272, 5.447], [7.698, 0.346, 4.124], [4.83, 9.322, 5.173], [9.493, 8.29, 4.071], [5.386, 7.717, 4.442], [3.435, 8.628, 6.243], [8.09, 4.944, 6.619], [6.345, 10.305, 5.376], [8.415, 7.617, 5.45], [1.709, 9.127, 5.236], [9.246, 10.39, 5.787], [6.727, 6.307, 5.645], [10.23, 7.105, 6.838], [7.258, 2.042, 5.269], [2.184, 5.177, 7.183], [3.678, 0.929, 7.12], [9.913, 2.411, 6.734], [0.573, 3.853, 6.89], [4.987, 5.459, 6.582], [7.68, 9.351, 6.783], [4.381, 7.154, 7.381], [0.994, 0.127, 5.881], [10.218, 0.599, 6.681], [8.079, 2.971, 6.749], [5.629, 1.426, 6.6], [6.286, 7.765, 7.385], [2.419, 8.978, 7.968], [6.467, 2.804, 7.964], [10.09, 6.826, 2.95], [9.985, 6.903, 2.0], [9.552, 5.044, 5.396], [6.706, 1.677, 2.732], [6.159, 1.301, 2.038], [6.772, 5.285, 3.134], [2.513, 8.651, 3.381], [1.832, 8.44, 2.737], [3.297, 10.146, 3.561], [2.405, 5.447, 9.259], [0.558, 8.527, 7.851], [3.332, 7.41, 8.927], [10.43, 5.444, 8.227], [7.21, 5.709, 9.261], [10.274, 9.301, 9.126], [8.78, 8.275, 8.451], [6.592, 0.103, 8.01], [5.842, 4.641, 8.215], [2.862, 10.213, 9.392], [1.423, 2.188, 8.141], [2.853, 1.174, 8.743], [9.836, 0.316, 8.531], [3.49, 1.952, 10.288], [8.779, 3.013, 9.415], [8.848, 4.889, 8.958], [7.118, 7.532, 9.055], [7.3, 1.4, 9.431], [4.166, 8.613, 10.244], [9.542, 0.403, 11.851], [1.975, 2.502, 11.828], [10.673, 2.182, 9.448], [4.693, 3.293, 10.662], [8.296, 7.972, 11.829], [0.394, 1.193, 11.179], [10.28, 6.433, 12.869], [7.859, 3.699, 11.603], [7.893, -0.007, 10.881], [1.064, 3.916, 10.389], [10.276, 8.273, 12.33], [1.846, 10.231, 11.168], [6.424, 2.762, 10.88], [6.087, 8.559, 10.172], [9.26, 5.01, 10.942], [10.91, 9.285, 10.827], [8.478, 6.231, 12.34], [7.142, 9.363, 11.494], [0.262, 5.184, 11.662], [7.282, 4.971, 12.762], [4.352, 4.658, 9.521], [5.913, 9.788, 12.701], [9.796, -0.802, 13.347], [2.963, 8.673, 11.768], [1.572, 6.363, 10.978], [1.985, 7.149, 11.4], [3.753, 3.663, 12.253], [0.907, 3.95, 12.994], [8.907, 2.341, 12.276], [2.754, 11.441, 12.689], [3.44, 8.882, 12.586]], "held_atoms": [0, 1, 2, 3, 4, 5, 6, 7, 8, 9, 10, 11, 12, 13, 14, 15, 16, 17, 18, 19, 20, 21, 22, 23, 24, 25, 26, 27, 28, 29, 30, 31, 32, 33, 34, 35, 36, 37, 38, 39, 40, 41, 42, 43, 44, 45, 46, 47, 48], "kicked_atoms": [69, 97], "direction_of_the_kick": [0, 0, 1], "moves_of_over_0.2_Å_by_the_end_of_the_trial_at_9.298_eV": {"In 49": [0.26, 0.17, 0.0], "O 51": [0.23, 0.17, 0.12], "O 56": [0.2, 0.09, -0.02], "Zn 57": [0.29, 0.24, -0.27], "O 62": [0.35, 0.02, -0.2], "O 63": [0.39, 0.12, -0.08], "Ga 64": [0.17, 0.09, 0.17], "In 66": [0.61, 0.0, -0.12], "Zn 67": [-0.04, 0.05, 0.31], "Zn 68": [-0.04, 0.21, 0.16], "In 69": [-0.59, -0.24, 4.39], "In 70": [0.48, 0.29, 0.34], "Ga 71": [0.5, -0.23, -0.94], "O 72": [-0.05, 0.17, 0.26], "O 74": [0.12, 0.18, -0.1], "Ga 75": [-0.18, 0.24, -0.05], "O 77": [0.14, 0.41, 0.1], "Zn 78": [-0.16, 0.24, 0.03], "Zn 79": [-0.16, 0.16, -0.3], "O 80": [0.34, -0.01, -0.28], "O 82": [0.02, 0.22, 0.03], "O 83": [0.12, -0.23, -0.07], "Ga 86": [0.03, 0.48, -0.36], "O 87": [-0.12, 0.31, -0.17], "O 88": [0.28, 0.08, -0.22], "F 89": [-0.02, 0.27, -0.01], "F 90": [-0.06, 0.17, 0.11], "O 91": [0.11, 0.69, 0.22], "O 92": [-0.03, 0.5, -0.38], "H 93": [-0.75, 0.65, -0.82], "F 94": [-3.22, -2.95, 4.99], "F 95": [1.12, -1.78, 1.46], "F 96": [-0.1, 0.21, 0.12], "F 97": [-0.56, 3.45, 4.07], "H 98": [0.26, 1.08, -0.16]}}, "run_times": ["r²SCAN relaxation in VASP (99 atoms): 2,236 s on 16 vCPUs (AMD EPYC).", "single point in VASP (r²SCAN), 8 runs (95 to 99 atoms): 157 to 2,830 s each on 16 vCPUs (AMD EPYC, Intel Xeon).", "single points of a free atom or molecule in VASP, in several spin states (r²SCAN), 5 runs (2 to 4 atoms): 66 to 150 s each on 16 vCPUs (AMD EPYC, Intel Xeon).", "a leg of a r²SCAN trajectory in VASP, 29 runs (99 atoms): 934 to 5,496 s each on 16 vCPUs (AMD EPYC, Intel Xeon).", "single points in VASP (r²SCAN, r²SCAN+rVV10, PBEsol, RPBE), 2 runs (97 to 99 atoms): 381 to 1,871 s each on 16 vCPUs (AMD EPYC).", "single points of a free atom or molecule in VASP, in several spin states (r²SCAN, r²SCAN+rVV10, PBEsol, RPBE) (2 atoms): 198 s on 16 vCPUs (AMD EPYC).", "r²SCAN single point in VASP, with Bader's charges by critic2 (99 atoms): 324 s on 16 vCPUs (AMD EPYC).", "single points in VASP (r²SCAN, HSE06), 2 runs (97 to 99 atoms): 1,276 to 4,038 s each on 16 vCPUs (AMD EPYC).", "single points of a free atom or molecule in VASP, in several spin states (r²SCAN, HSE06) (2 atoms): 89 s on 16 vCPUs (AMD EPYC)."]}